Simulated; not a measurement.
{"formula": "YBi(PO4)2", "space_group": "I-4m2", "property": "point defect", "of": {"defect": "Bi on Y's site"}, "method": {"name": "HSE06 supercell at one k-point, with the atoms held where r²SCAN left them after a search in PBEsol, and corrected for its size", "program": "VASP 6.6.1, with our DFT code for the band gap and the permittivities, and pydefect 0.10.1 for the correction"}, "notes": ["Charges from +2 to −4 were calculated, in a supercell of 72 atoms whose images lie 9.9 Å apart. There, at one mean-value k-point, away from Γ, VASP relaxed 27 defect structures with PBEsol, and then, with r²SCAN, the best at each charge that the defect held. A relaxation stops, often at its first step in the second functional, once it is predicted to gain under 4 meV more in the first or 8 meV in the second, and that gain is counted. One that runs out of steps may have up to 50 meV left. The size correction (after Kumagai and Oba) uses a static permittivity of 13.4 to 16.6 by axis.", "Only the nearest neighbours are listed, so longer bonds may be left out.", "In such a compound of Bi, HSE06's gap may be too wide as well as too narrow, and the levels' depths err with it.", "The remaining notes are on the crystal's structure and ground state.", "With spin–orbit coupling a gap in r²SCAN is usually too narrow, so it needn't be nearer the real one than the gap without."], "caution": "Some of these results are doubtful; see the notes after them.", "structure": {"cell": {"a": 7.015, "c": 6.11}, "sites": [["Y", "2a", 0, 0, 0], ["Bi", "2c", 0, 0.5, 0.25], ["P", "2b", 0, 0, 0.5], ["P", "2d", 0, 0.5, 0.75], ["O", "8i", 0.1696, 0, 0.6606], ["O", "8i", 0.3247, 0, 0.0966]], "relaxed_in": "r²SCAN", "starting_structure": "a calculated one, made by putting other elements into a structure from the Materials Project or the Crystallography Open Database and relaxing it with the learned potential PET-OMat"}, "values": {"host_band_gap_eV": 6.24, "stable_charges": [0, -4], "further_charges_may_be_stable": true, "transition_levels": [{"charges": "0/-4", "above_valence_band_eV": 4.82, "below_conduction_band_eV": 1.42}]}, "ground_state": {"method": "r²SCAN", "program": "our DFT code", "energy_above_hull_meV_per_atom": 22, "magnetic_order": "none"}, "notes_on_the_results": {"notes": ["VASP then ran HSE06 on five of the defect's structures and on the perfect cell, with the atoms held. Those are the states that were stable in r²SCAN or might become so, and the hybrid hasn't tested any other charge. The valence-band top is the perfect cell's highest level, moved by r²SCAN's step from its k-point to the true top, and the gap of 6.2 eV is HSE06's by our DFT code. These values leave out spin–orbit coupling, which narrows the ground state's gap by 1.26 eV.", "As the Fermi level rises through the gap, the defect's charge goes from 0 to −4. (0/−4) lies 4.82 eV above the valence-band top and 1.42 eV below the conduction-band bottom. It takes more than one electron at once (negative U), and there the charge −1 lies 0.48 eV higher, −2 lies 0.00 eV higher and −3 lies 0.39 eV higher. No positive state was found to be stable in the gap.", "Counting from the valence-band top, the study from r²SCAN's energies, in the same gap, has (0/−4) at 4.87 eV.", "At a charge of 0, it has 8 O at 2.40 to 2.45 Å, where Y had 8 O at 2.35 to 2.39 Å. At a charge of −4, it has 3 O at 2.35 to 2.86 Å, where Y had 8 O at 2.35 to 2.39 Å (of which 5 O are now 2.88 to 3.06 Å away), and lies 0.8 Å off the site, and 4 O atoms have moved 0.7 to 0.9 Å off their sites.", "The study in r²SCAN has this doubt. By a count of its electrons it could be a donor, but no run at a positive charge gave a state that is counted. r²SCAN's valence band lies above HSE06's, and may cover a donor level. So any level near that band may be wrong, and a positive charge may be stable.", "The remaining notes are on the crystal's structure and ground state.", "Without spin–orbit coupling, a wide gap in r²SCAN of an oxide of Bi is typically within about 10% of the measured edge of absorption."], "on_the_method": {"known_error": "This sort of defect wasn't checked systematically, but donors' levels deeper than 0.1 eV were 0.3 eV from measured ones on average, and anion vacancies' 0.5 eV."}}, "run_times": {"this_property": ["Our DFT code, r²SCAN single point (12 atoms, 4×4×4 k-mesh): 8 s on 4 vCPUs (AMD EPYC).", "Our DFT code, HSE06 single point with band energies (12 atoms, 32 k-points, bands at 2 k-points): 12 s on 16 vCPUs (AMD EPYC).", "Our DFT code, r²SCAN single point with band energies (12 atoms, 5×5×5 k-mesh, bands at 4 k-points): 9 s on 4 vCPUs (Intel Xeon).", "Our DFT code, r²SCAN DFPT Γ-point phonons, permittivity and Born charges with their ground state (12 atoms, 4×4×4 k-mesh, further k-points of its own for the field's response): 21 s on 16 vCPUs (AMD EPYC).", "pydefect, finite-size charge corrections, 29 runs: 2 to 3 s each on 4 vCPUs, summing to 64 s.", "Its runs, timed or not, include those on the perfect crystal, and the semilocal search for the defect's structures."]}}